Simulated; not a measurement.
{"formula": "KNp6O18", "space_group": "P1", "property": "electric field gradients and quadrupole couplings", "method": {"name": "r²SCAN+U (U = 1 eV on Np)", "program": "dft", "known_error": "In our tests on 74 crystals, none a known magnet or with a U, 83 quadrupole couplings lay typically 10% from the measured ones, but small ones can be far off, and in four salts with nearly degenerate d orbitals Fe's Mössbauer splittings were mostly 1.6 to 3 times too large."}, "notes": ["The gradients are for atoms at rest. Vzz is the tensor's principal value of largest size. A coupling is the size of eQVzz/h, for the isotope's tabulated quadrupole moment Q (Stone, IAEA, INDC(NDS)-0833, 2021). A site's number counts its element's sites in the structure's order.", "Spin–orbit coupling is left out, which can move the gradients at and beside Np. In our tests it moved some heavy elements' by next to nothing, and Bi's in Bi₂Se₃ by over half.", "The gradients are those of the magnetic state, whose order, uneven filling of the orbitals or slight distortion can give a site a gradient or an asymmetry that the structure's symmetry forbids. Where it makes a site's atoms differ, the largest is given. An NQR line leaves out the hyperfine field of that order, which would split it.", "The remaining notes are on the crystal's structure and ground state.", "The ground state's moments on neptunium are the spins alone, without the orbital moments that spin–orbit coupling brings. The real moments on neptunium, and their order, may be quite different, or they may vanish.", "With spin–orbit coupling a gap in r²SCAN+U is usually too narrow, so it needn't be nearer the real one than the gap without.", "r²SCAN+U can choose the wrong magnetic order, or give one to a crystal that really has none."], "caution": "Some of these results are doubtful; see the notes after them.", "structure": {"cell": {"a": 8.011, "b": 8.01, "c": 8.15, "alpha": 92.13, "beta": 89.39, "gamma": 120.3}, "sites": [["K", "1a", 0.0232, 0.0675, -0.0163], ["Np", "1a", 0.487, 0.475, 0.2507], ["Np", "1a", 0.4879, 0.9772, 0.2548], ["Np", "1a", 0.4898, 0.9783, 0.7548], ["Np", "1a", 0.4879, 0.4766, 0.7507], ["Np", "1a", 0.9874, 0.4737, 0.2504], ["Np", "1a", 0.9886, 0.4781, 0.7509], ["O", "1a", 0.198, 0.4089, 0.2031], ["O", "1a", 0.1711, 0.7378, 0.2927], ["O", "1a", 0.2099, 0.7685, 0.7164], ["O", "1a", 0.2149, 0.3983, 0.796], ["O", "1a", 0.3978, 0.2099, 0.2098], ["O", "1a", 0.4043, 0.1585, 0.7903], ["O", "1a", 0.4302, 0.4282, 0.5154], ["O", "1a", 0.4514, 0.91, 0.0297], ["O", "1a", 0.5271, 1.047, 0.4788], ["O", "1a", 0.5454, 0.5259, 0.9869], ["O", "1a", 0.5722, 0.7969, 0.7252], ["O", "1a", 0.571, 0.7378, 0.2868], ["O", "1a", 0.7564, 0.5471, 0.7107], ["O", "1a", 0.7738, 0.1859, 0.797], ["O", "1a", 0.8067, 0.2065, 0.2034], ["O", "1a", 0.7724, 0.5308, 0.2877], ["O", "1a", 0.99, 0.537, 0.9752], ["O", "1a", 0.9873, 0.4185, 0.5276]], "relaxed_in": "r²SCAN+U (U = 1 eV on Np)", "starting_structure": "a guess, made by putting other elements into another crystal's structure, and relaxing or resizing it with learned potentials"}, "values": {"sites": {"K": {"Vzz_1e21_V_per_m2": 0.142, "asymmetry": 0.78, "Vzz_axis": "at 80° to its shortest bond (to O)", "isotope": "39K", "quadrupole_coupling_size_MHz": 0.207, "highest_NQR_line_MHz": 0.113}, "Np1": {"Vzz_1e21_V_per_m2": null}, "Np2": {"Vzz_1e21_V_per_m2": null}, "Np3": {"Vzz_1e21_V_per_m2": null}, "Np4": {"Vzz_1e21_V_per_m2": null}, "Np5": {"Vzz_1e21_V_per_m2": null}, "Np6": {"Vzz_1e21_V_per_m2": null}, "O1": {"Vzz_1e21_V_per_m2": 4.49, "asymmetry": 0.84, "isotope": "17O", "quadrupole_coupling_size_MHz": 2.78, "highest_NQR_line_MHz": 0.755}, "O2": {"Vzz_1e21_V_per_m2": 4.55, "asymmetry": 0.21, "isotope": "17O", "quadrupole_coupling_size_MHz": 2.82, "highest_NQR_line_MHz": 0.837}, "O3": {"Vzz_1e21_V_per_m2": 4.63, "asymmetry": 0.37, "isotope": "17O", "quadrupole_coupling_size_MHz": 2.86, "highest_NQR_line_MHz": 0.838}, "O4": {"Vzz_1e21_V_per_m2": -4.7, "asymmetry": 0.99, "isotope": "17O", "quadrupole_coupling_size_MHz": 2.91, "highest_NQR_line_MHz": 0.771}, "O5": {"Vzz_1e21_V_per_m2": 4.4, "asymmetry": 0.22, "isotope": "17O", "quadrupole_coupling_size_MHz": 2.72, "highest_NQR_line_MHz": 0.808}, "O6": {"Vzz_1e21_V_per_m2": 4.62, "asymmetry": 0.45, "isotope": "17O", "quadrupole_coupling_size_MHz": 2.86, "highest_NQR_line_MHz": 0.827}, "O7": {"Vzz_1e21_V_per_m2": 5.14, "asymmetry": 0.26, "isotope": "17O", "quadrupole_coupling_size_MHz": 3.18, "highest_NQR_line_MHz": 0.942}, "O8": {"Vzz_1e21_V_per_m2": 4.06, "asymmetry": 0.06, "isotope": "17O", "quadrupole_coupling_size_MHz": 2.51, "highest_NQR_line_MHz": 0.754}, "O9": {"Vzz_1e21_V_per_m2": 4.1, "asymmetry": 0.13, "isotope": "17O", "quadrupole_coupling_size_MHz": 2.54, "highest_NQR_line_MHz": 0.759}, "O10": {"Vzz_1e21_V_per_m2": 5.03, "asymmetry": 0.32, "isotope": "17O", "quadrupole_coupling_size_MHz": 3.11, "highest_NQR_line_MHz": 0.917}, "O11": {"Vzz_1e21_V_per_m2": 4.69, "asymmetry": 0.3, "isotope": "17O", "quadrupole_coupling_size_MHz": 2.9, "highest_NQR_line_MHz": 0.857}, "O12": {"Vzz_1e21_V_per_m2": 4.63, "asymmetry": 0.16, "isotope": "17O", "quadrupole_coupling_size_MHz": 2.86, "highest_NQR_line_MHz": 0.855}, "O13": {"Vzz_1e21_V_per_m2": 4.89, "asymmetry": 0.86, "isotope": "17O", "quadrupole_coupling_size_MHz": 3.03, "highest_NQR_line_MHz": 0.82}, "O14": {"Vzz_1e21_V_per_m2": 4.35, "asymmetry": 0.67, "isotope": "17O", "quadrupole_coupling_size_MHz": 2.69, "highest_NQR_line_MHz": 0.752}, "O15": {"Vzz_1e21_V_per_m2": 4.33, "asymmetry": 0.2, "isotope": "17O", "quadrupole_coupling_size_MHz": 2.68, "highest_NQR_line_MHz": 0.798}, "O16": {"Vzz_1e21_V_per_m2": 4.89, "asymmetry": 0.75, "isotope": "17O", "quadrupole_coupling_size_MHz": 3.02, "highest_NQR_line_MHz": 0.834}, "O17": {"Vzz_1e21_V_per_m2": 5.03, "asymmetry": 0.26, "isotope": "17O", "quadrupole_coupling_size_MHz": 3.11, "highest_NQR_line_MHz": 0.921}, "O18": {"Vzz_1e21_V_per_m2": 5.16, "asymmetry": 0.17, "isotope": "17O", "quadrupole_coupling_size_MHz": 3.2, "highest_NQR_line_MHz": 0.953}}}, "ground_state": {"method": "r²SCAN+U", "program": "dft", "energy_above_hull_meV_per_atom": 15, "magnetic_order": "ferrimagnetic"}, "notes_on_the_results": {"notes": ["In 10²¹ V/m², Vzz comes out as +49.6 (asymmetry 0.33) at Np1, +28.7 (asymmetry 0.71) at Np2, −35.3 (asymmetry 0.97) at Np3, +12.2 (asymmetry 0.26) at Np4, −31.1 (asymmetry 0.61) at Np5 and +50.6 (asymmetry 0.44) at Np6. That isn't given as a value, since the f shell may be partly filled, and this calculation can't be relied on for which of its orbitals are filled.", "Where the asymmetry is near 1, Vzz's sign and axis say little.", "The remaining notes are on the crystal's structure and ground state.", "The crystal's relaxation moved far from the starting structure.", "Started from a learned potential's guess instead, DFT relaxes the crystal into another form, with space group P-1 and 18.46 Å³ per atom, which is 4 meV per atom lower.", "The electrons with a U may settle in several states, and this is the lowest that a search found in this cell."]}, "run_times": {"this_property": ["r²SCAN+U single point with electric field gradients (25 atoms, 120 k-points, spin-polarised): 4.2 min on 16 vCPUs (Intel Xeon)."]}}